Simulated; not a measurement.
{"material": "amorphous Si₇₅B₂₅ oxide", "family": "silicate glasses and oxynitrides", "design": {"base": "Si", "second": "B", "second_percent": 25, "third": null, "third_percent": 0, "fourth": null, "fourth_percent": 0, "nitrogen": 0}, "nominal_atomic_percent": {"B": 8.7, "O": 65.22, "Si": 26.09}, "method": "One cell of this glass, which learned potentials quenched from the melt and DFT then relaxed. One cell's values scatter about the glass's. Springs kept the hot anions from pairing. So fast a quench leaves more disorder than a real glass has, and the composition may really crystallise or unmix. VASP then calculated the cells in r²SCAN+rVV10 at one k-point, without spin. A cell counts as relaxed if no force is over 0.15 eV/Å. A learned potential proposes how the ions follow a strain or a field, and directions in which it slides are pinned. That can leave one cell's modulus a fifth too high. The moduli are Voigt's averages, an upper bound. Neighbours are counted within 1.32 times the cation's usual distance to its three nearest anions, and their means are over the cations. The mean bond length averages each kind of bond's median. The formation energy is from the elements' crystals and molecules, whose runs had their own cutoff and k-meshes, with no correction. The electrons' responses are plain r²SCAN's. The spectrum is of independent electrons on a finer mesh, with the empty bands raised by HSE06's shift. Tauc's line is fitted where α is 30,000 to 200,000 per cm, and no gap is given where it ends well below the cells' lowest transitions. The index is at 633 nm, from ε∞ in a finite field, with that spectrum's dispersion.", "check_against_measurements": {"summary": "Against measurements on dense films and bulk glasses of oxides and oxynitrides, this method's mean error, and its root-mean-square error in a change, were: density 1% low and 5% (45 cases); Young's modulus 18% low and 21% (29 cases); index 1% high and 3% (34 cases); dielectric constant κ 3% low and 37% (76 cases); Tauc gap 13% low and 23% (31 cases, and 1 with no value). Over amorphous materials of all sorts, they were 1% high and 2% for 50 bond lengths, and 1% high and 13% for 53 coordination numbers. No formation energy or thermal conductivity was compared.", "properties": {"density": {"bar": "met", "least_change_taken_as_resolved": "12%"}, "Young's modulus": {"bar": "missed, with an error in a change of 21% (23% among films), against a bar of 11% and 64% for predicting no change", "least_change_taken_as_resolved": "26%"}, "refractive index": {"bar": "missed, with an error in a change of 4.1% among films, against a bar of 3.5% and 19% for predicting no change", "least_change_taken_as_resolved": "7%"}, "dielectric constant κ": {"bar": "missed, with an error in a change of 37% (45% among films), against a bar of 15% and 90% for predicting no change", "least_change_taken_as_resolved": "45%"}, "Tauc gap": {"bar": "missed, with an error in a change of 23%, against a bar of 9% and 39% for predicting no change", "least_change_taken_as_resolved": "26%"}, "mean bond length": {"bar": "missed, with an error in a change of 2.7% among films, against a bar of 2% and 22% for predicting no change", "least_change_taken_as_resolved": "4%"}, "mean coordination number": {"bar": "missed, with an error in a change of 13% (15% among films), against a bar of 10% and 69% for predicting no change", "least_change_taken_as_resolved": "17%"}}}, "atoms_in_the_cell": {"B": 8, "O": 64, "Si": 26}, "density_g_per_cm3": 2.196, "youngs_modulus_gpa": 62.857, "mean_coordination": 3.765, "mean_bond_length_angstrom": 1.571, "formation_energy_ev_per_atom": -2.884, "static_dielectric_constant": 3.768, "refractive_index": 1.472, "tauc_gap_ev": 8.579, "bulk_modulus_gpa": 42.381, "shear_modulus_gpa": 25.086, "electronic_dielectric_constant": 2.146, "hse06_gap_between_levels_at_gamma_ev": 7.459, "failures": [], "structure_from_the_learned_potential": {"cubic_cell_side_angstrom": 11.135, "positions_angstrom": {"B": [[11.047, 4.383, 1.825], [4.106, 10.865, 10.617], [9.232, 3.399, 2.958], [3.035, 11.118, 3.803], [5.072, 6.522, 9.413], [0.981, 10.142, 2.806], [7.082, 1.671, 6.068], [2.135, 9.841, 5.673]], "O": [[3.629, 2.117, 7.579], [6.053, 3.666, 0.746], [7.168, 5.369, 4.738], [9.239, 3.809, 4.246], [2.382, 6.515, 1.951], [10.725, 4.349, 9.584], [0.831, 2.064, 9.362], [10.06, 0.615, 10.376], [6.083, 7.572, 5.854], [3.024, 4.272, 3.066], [1.754, 3.976, 7.848], [10.545, 3.021, 7.297], [1.074, 9.094, 5.18], [8.095, 2.361, 10.808], [3.747, 8.729, 1.793], [3.262, 3.821, 5.636], [6.632, 9.578, 7.605], [1.151, 4.291, 1.286], [10.44, 3.263, 2.3], [8.134, 7.434, 7.483], [2.125, 8.233, 8.519], [5.585, 0.77, 8.469], [8.59, 0.558, 3.59], [10.875, 10.634, 3.066], [3.51, 0.71, 9.917], [9.984, 6.711, 10.685], [10.418, 1.251, 5.141], [3.636, 4.606, 0.494], [4.16, 9.508, 10.288], [3.898, 1.014, 3.703], [8.297, 4.938, 0.377], [5.238, 3.203, 3.918], [6.079, 1.145, 5.304], [9.688, 9.868, 5.258], [10.999, 9.061, 7.473], [3.852, 6.847, 9.923], [1.126, 8.858, 2.376], [7.683, 0.859, 6.998], [1.916, 8.235, 0.013], [10.131, 7.346, 5.722], [4.631, 5.742, 4.55], [6.262, 0.957, 2.699], [5.669, 7.257, 8.442], [8.122, 0.117, 0.975], [3.14, 10.251, 4.86], [7.46, 2.98, 5.972], [1.48, 1.919, 6.198], [8.949, 5.095, 6.529], [8.072, 3.158, 2.28], [2.038, 11.012, 2.888], [8.38, 7.346, 1.582], [10.73, 0.543, 7.677], [1.018, 10.479, 9.408], [6.28, 7.27, 3.205], [1.337, 6.14, 9.837], [7.764, 11.094, 9.499], [7.37, 9.576, 2.785], [2.175, 10.236, 6.973], [4.706, 3.018, 9.743], [5.648, 5.405, 9.95], [6.135, 8.472, 0.807], [4.756, 10.977, 0.716], [10.485, 6.465, 8.127], [10.359, 5.587, 1.883]], "Si": [[9.226, 6.167, 0.873], [9.922, 11.126, 4.265], [2.544, 2.993, 6.799], [8.177, 4.288, 5.37], [8.485, 0.782, 10.69], [5.383, 1.588, 3.901], [10.896, 5.963, 9.585], [9.395, 6.573, 6.959], [2.276, 8.069, 1.57], [6.922, 11.088, 8.118], [6.046, 6.517, 4.616], [0.065, 0.64, 9.248], [2.354, 7.389, 9.85], [4.052, 4.251, 4.297], [7.073, 8.139, 2.109], [1.275, 9.525, 8.129], [7.652, 3.504, 0.746], [0.391, 3.411, 8.556], [10.747, 8.828, 5.895], [4.769, 9.31, 0.693], [11.044, 1.669, 6.543], [4.354, 1.683, 8.929], [2.58, 4.934, 1.672], [7.554, 0.023, 2.476], [6.617, 7.973, 7.346], [4.966, 4.19, 10.81]]}}, "structure_relaxed_by_dft": {"cubic_cell_side_angstrom": 11.165, "positions_angstrom": {"B": [[11.076, 4.387, 1.846], [4.139, 10.879, 10.639], [9.25, 3.395, 2.978], [3.057, 11.155, 3.822], [5.082, 6.536, 9.428], [1.0, 10.167, 2.824], [7.111, 1.685, 6.091], [2.139, 9.889, 5.703]], "O": [[3.61, 2.134, 7.624], [6.062, 3.696, 0.757], [7.197, 5.386, 4.769], [9.247, 3.801, 4.27], [2.398, 6.528, 1.945], [10.757, 4.365, 9.601], [0.829, 2.077, 9.369], [10.064, 0.644, 10.375], [6.103, 7.587, 5.88], [3.048, 4.293, 3.07], [1.743, 3.998, 7.846], [10.564, 3.027, 7.312], [1.075, 9.143, 5.203], [8.09, 2.371, 10.845], [3.757, 8.754, 1.791], [3.281, 3.815, 5.643], [6.646, 9.605, 7.634], [1.153, 4.304, 1.305], [10.466, 3.27, 2.328], [8.162, 7.466, 7.494], [2.108, 8.267, 8.549], [5.589, 0.78, 8.461], [8.626, 0.547, 3.58], [10.922, 10.658, 3.087], [3.534, 0.69, 9.941], [10.013, 6.716, 10.725], [10.441, 1.243, 5.154], [3.636, 4.618, 0.486], [4.187, 9.514, 10.312], [3.933, 1.011, 3.714], [8.32, 4.947, 0.392], [5.259, 3.214, 3.925], [6.12, 1.165, 5.304], [9.714, 9.893, 5.265], [11.022, 9.101, 7.494], [3.853, 6.868, 9.92], [1.147, 8.88, 2.387], [7.704, 0.857, 7.018], [1.934, 8.254, 0.012], [10.169, 7.372, 5.744], [4.658, 5.749, 4.571], [6.292, 0.964, 2.699], [5.705, 7.275, 8.474], [8.149, 0.119, 0.967], [3.15, 10.305, 4.898], [7.488, 2.998, 6.02], [1.473, 1.937, 6.204], [8.988, 5.119, 6.548], [8.093, 3.156, 2.287], [2.059, 11.035, 2.909], [8.405, 7.36, 1.592], [10.762, 0.55, 7.688], [1.006, 10.521, 9.436], [6.315, 7.291, 3.23], [1.334, 6.164, 9.862], [7.751, 11.14, 9.532], [7.379, 9.606, 2.769], [2.168, 10.28, 7.007], [4.721, 3.003, 9.79], [5.64, 5.408, 9.97], [6.148, 8.462, 0.813], [4.806, 10.987, 0.708], [10.508, 6.495, 8.159], [10.378, 5.59, 1.896]], "Si": [[9.252, 6.177, 0.884], [9.952, 11.151, 4.27], [2.543, 3.003, 6.808], [8.204, 4.3, 5.403], [8.493, 0.795, 10.712], [5.413, 1.597, 3.902], [10.922, 5.98, 9.612], [9.426, 6.6, 6.981], [2.286, 8.084, 1.572], [6.931, 11.122, 8.136], [6.072, 6.532, 4.639], [0.055, 0.655, 9.264], [2.356, 7.411, 9.871], [4.073, 4.261, 4.305], [7.095, 8.153, 2.118], [1.267, 9.564, 8.158], [7.662, 3.516, 0.757], [0.385, 3.427, 8.566], [10.776, 8.861, 5.913], [4.791, 9.318, 0.692], [11.068, 1.677, 6.551], [4.36, 1.681, 8.954], [2.587, 4.942, 1.674], [7.581, 0.025, 2.469], [6.639, 7.998, 7.371], [4.971, 4.193, 10.841]]}}, "run_times": ["melt and quench on the learned potential PET-MAD-S 1.6, 6 runs (98 to 103 atoms): 2,999 to 7,600 s each on 4 vCPUs (AMD EPYC, Intel Xeon).", "r²SCAN+rVV10 relaxation in VASP, 6 runs (98 to 103 atoms): 210 to 592 s each on 16 vCPUs (AMD EPYC, Intel Xeon).", "r²SCAN response to a field in VASP, 4 runs (98 to 103 atoms): 731 to 890 s each on 16 vCPUs (Intel Xeon).", "r²SCAN response to a field in VASP (again, by damped steps, as the Born charges had missed their sum rule), 3 runs (98 to 103 atoms): 1,344 to 1,636 s each on 16 vCPUs (AMD EPYC, Intel Xeon).", "r²SCAN+rVV10 force constants in VASP, 4 runs (98 to 103 atoms): 392 to 591 s each on 16 vCPUs (AMD EPYC, Intel Xeon).", "r²SCAN+rVV10 elastic constants in VASP, 6 runs (98 to 103 atoms): 562 to 1,104 s each on 16 vCPUs (AMD EPYC, Intel Xeon).", "HSE06 levels in VASP, 4 runs (98 to 103 atoms): 112 to 225 s each on 16 vCPUs (AMD EPYC).", "r²SCAN optical spectrum in VASP, 4 runs (98 to 103 atoms): 361 to 684 s each on 16 vCPUs (AMD EPYC, Intel Xeon)."]}